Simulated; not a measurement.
{"formula": "Bi2S6O21", "space_group": "P-1", "property": "point defect", "of": {"defect": "N on O's site", "site": ["O", "2i", 0.2609, 0.7162, 0.442]}, "method": {"name": "r²SCAN supercell at one k-point, searched from several starting structures in PBEsol, corrected for its size, and set against HSE06's band edges, with the energies of the states that are stable or nearly so from a larger supercell of 232 atoms", "program": "VASP 6.6.1, with our DFT code for the band edges and the permittivity, and pydefect 0.10.1 for the correction", "known_error": "Twenty-four acceptors' levels were 0.26 eV from measured ones on average, and mostly too deep; formation energies were 0.5 eV off for Schottky and Frenkel pairs, nearly all in halides, and a like calculation of neutral oxygen vacancies was 0.8 eV off; those tests had no larger supercell, with which 21 acceptors' error fell from 0.22 to 0.16 eV."}, "notes": ["The remaining notes are on the crystal's structure and ground state.", "With spin–orbit coupling a gap in r²SCAN is usually too narrow, so it needn't be nearer the real one than the gap without."], "caution": "Some of these results are doubtful; see the notes after them.", "structure": {"cell": {"a": 6.623, "b": 10.239, "c": 11.66, "alpha": 90.78, "beta": 96.42, "gamma": 94.46}, "sites": [["Bi", "2i", 0.0821, 0.0927, 0.2639], ["Bi", "2i", 0.3326, 0.4138, 0.7196], ["S", "2i", 0.0812, 0.8112, 0.4512], ["S", "2i", 0.1413, 0.445, 0.2375], ["S", "2i", 0.172, 0.1672, 0.9297], ["S", "2i", 0.2023, 0.6686, 0.9063], ["S", "2i", 0.4268, 0.0694, 0.7733], ["S", "2i", 0.4586, 0.7022, 0.5398], ["O", "2i", 0.0028, 0.9106, 0.1304], ["O", "2i", 0.0054, 0.5087, 0.6904], ["O", "2i", 0.0236, 0.422, 0.1108], ["O", "2i", 0.0314, 0.8035, 0.569], ["O", "2i", 0.0747, 0.2476, 0.6344], ["O", "2i", 0.16, 0.9409, 0.42], ["O", "2i", 0.1761, 0.7761, 0.8259], ["O", "2i", 0.1834, 0.1666, 0.0529], ["O", "2i", 0.206, 0.2969, 0.8826], ["O", "2i", 0.2148, 0.3203, 0.2734], ["O", "2i", 0.2256, 0.703, 0.0254], ["O", "2i", 0.2433, 0.0081, 0.707], ["O", "2i", 0.2609, 0.7162, 0.442], ["O", "2i", 0.306, 0.5423, 0.2217], ["O", "2i", 0.3455, 0.5789, 0.8708], ["O", "2i", 0.3702, 0.0881, 0.9049], ["O", "2i", 0.3736, 0.6258, 0.6294], ["O", "2i", 0.4087, 0.0141, 0.2096], ["O", "2i", 0.4178, 0.3733, 0.5282], ["O", "2i", 0.4577, 0.1683, 0.426], ["O", "2i", 0.4846, 0.1992, 0.7338]], "relaxed_in": "r²SCAN", "starting_structure": "a calculated one from the Materials Project"}, "values": {"host_band_gap_eV": 5.95, "stable_charges": [1, 0, -1], "transition_levels": [{"charges": "+1/0", "above_valence_band_eV": 0.76, "below_conduction_band_eV": 5.19}, {"charges": "0/-1", "above_valence_band_eV": 2.08, "below_conduction_band_eV": 3.88}], "formation_energy_with_fermi_level_at_valence_band_top_eV": {"+1": 2.39, "0": 3.15, "-1": 5.23}, "formation_energy_with_fermi_level_in_mid_gap_eV": 2.25, "growth_for_these_energies": {"favours_the_defect": "most", "chemical_potentials_from_elements_at_0_K_eV": {"N": -1.03, "O": -1.61}, "in_equilibrium_with": ["N₂ gas at 1000 K and 1 bar", "elemental S", "solid Bi₂(SO₄)₃ from the Materials Project"]}, "unpaired_electrons": {"+1": 0, "0": 1, "-1": 0}, "capture_of_a_carrier": {"charge_before": 0, "captures": "electron", "zero_phonon_line_eV": 3.88, "relaxation_energy_eV": 1.54, "mean_phonon_energy_meV": 89, "huang_rhys_factor": null, "classical_barrier_to_nonradiative_capture_eV": 0.89, "emission_peak_if_radiative_eV": 2.34, "emission_width_at_300_K_eV": 0.9}}, "ground_state": {"method": "r²SCAN", "program": "our DFT code", "energy_above_hull_meV_per_atom": 0, "magnetic_order": "none"}, "notes_on_the_results": {"notes": ["Charges from +1 to −1 were calculated, in a supercell of 116 atoms whose images lie 11.8 Å apart. There, at one mean-value k-point, away from Γ, VASP relaxed 71 defect structures with PBEsol, and then, with r²SCAN, the best at each charge that the defect held. A relaxation stops, often at its first step in the second functional, once it is predicted to gain under 4 meV more in the first or 8 meV in the second, and that gain is counted. One that runs out of steps may have up to 50 meV left. The size correction (after Kumagai and Oba) uses a static permittivity of 9.9 to 17.2 by axis. Each of three sites of O had its own search through the charges. The numbers here are for the site O13, on which the defect costs least in r²SCAN, to within 0.05 eV, at a charge of 0. Of the 21 sites that O has, only three were calculated.", "Aligned by the mean electrostatic potential, HSE06's valence-band top lies 0.78 eV below r²SCAN's, and its conduction-band bottom 0.32 eV above r²SCAN's, whose gap is 4.86 eV with the supercell's settings. These values leave out spin–orbit coupling, which narrows the ground state's gap by 1.14 eV. Unless it is said below, a deep level stays put while those edges move, so its depth changes by that edge's shift.", "With r²SCAN, VASP also relaxed the states that are stable or nearly so in a larger supercell, of 232 atoms whose images lie 15.4 Å apart, and corrected them likewise. That changed their energies by +0.01 eV at +1, 0.00 eV at 0 and +0.01 eV at −1. The results include those changes, while the structures, the relaxation that follows a capture and any other state's energy are the first cell's. Counting from the valence-band top, the first cell alone gave (+1/0) at 0.77 eV; (0/−1) at 2.07 eV.", "At a charge of −1, it has 2 S at 1.55 to 1.57 Å, where O had 2 S at 1.61 to 1.65 Å. At a charge of 0, with one unpaired electron and 63% of the atoms' spin on one N, it has 2 S at 1.65 Å, where O had 2 S at 1.61 to 1.65 Å. At a charge of +1, it has 1 O at 1.61 Å and 2 S at 1.64 to 1.78 Å, where O had 2 S at 1.61 to 1.65 Å, and lies 0.4 Å off the site.", "At a charge of 0 the defect can capture an electron from the conduction-band bottom, which frees 3.88 eV. The atoms then move, by 4.2 amu^½ Å in mass-weighted distance, and give 1.54 eV to phonons, so the emission peaks at 2.34 eV. Of that relaxation, 0.50 eV is the correction for the cell's size, mostly for the ions' polarisation beyond it. The motion and its forces are only those within the cell. By the forces that set off that motion, the phonons' mean energy is 89 meV, and so the Huang–Rhys factor is 17. That makes the band 0.87 eV wide at half its height in the cold, and 0.90 eV at 300 K. The two states' parabolas cross 0.89 eV up, which is the classical barrier to capture without light. Any error in HSE06's gap passes into these energies. Stiff modes rule the phonons' mean energy, and far softer ones the atoms' motion, so that Huang–Rhys factor can't be trusted. The electron is taken from its band's edge, though by this method it first traps itself in this crystal, by 2.13 eV, which would lower the zero-phonon line by as much. In our tests in GaN, this method's emission peaks were 0.15 to 0.9 eV too low.", "The levels on the other sites are only for information, and are from r²SCAN's energies in the first supercell, counted from HSE06's valence-band top. On O21 it costs 1.15 eV more in mid-gap, and has (+3/+2) at 1.00 eV; (+2/0) at 1.65 eV; (0/−1) at 2.34 eV, though that isn't settled. On O11 it costs 1.70 eV more in mid-gap, and has (+3/+2) at 1.70 eV; (+2/+1) at 2.02 eV; (+1/0) at 2.11 eV; (0/−1) at 2.71 eV, though that isn't settled. On O21 and O11 the levels aren't settled, since at a charge of +3 a run didn't finish or didn't settle. So a lower state on another site may have been missed.", "N₂ and O₂ are taken as no richer than at 1000 K and 1 bar, and all else is at 0 K. With the Fermi level less than 0.72 eV below the conduction-band bottom its energy is below zero, so it would form until it had pushed the Fermi level back.", "The level (+1/0) lies inside r²SCAN's own valence band, and would leave the gap if it moved with that edge to HSE06's. By this method, the last hole at a charge of +1 is bound hardly more deeply, if at all, than one that traps itself in the perfect crystal, which gains 1.37 eV with its self-interaction avoided. So it may belong or pass to the host, and that charge may not be stable. Only the nearest neighbours are listed, so longer bonds may be left out. An element's sites are numbered in the order in which the structure lists them. In such a compound of Bi, HSE06's gap may be too wide as well as too narrow, and the levels' depths err with it. The edges' error also passes into the formation energies of charged states, and of those with a shallow or localised carrier.", "The remaining notes are on the crystal's structure and ground state.", "The ground state's band edges weren't searched for again with spin–orbit coupling, so its gap with that may be too wide.", "Without spin–orbit coupling, a wide gap in r²SCAN of an oxide of Bi is typically within about 10% of the measured edge of absorption."]}, "run_times": {"this_property": ["Our DFT code, r²SCAN single point, 2 runs (58 atoms): 15 s (16 k-points) and 37 s (60 k-points) on 16 vCPUs (AMD EPYC).", "Our DFT code, HSE06 single point with band energies (58 atoms, 8 k-points, bands at 4 k-points): 5.1 min on 32 vCPUs (AMD EPYC).", "Our DFT code, r²SCAN single point with band energies (58 atoms, 30 k-points, bands at 4 k-points): 27 s on 16 vCPUs (AMD EPYC).", "Our DFT code, r²SCAN DFPT Γ-point phonons, permittivity and Born charges with their ground state (58 atoms, 16 k-points, further k-points of its own for the field's response): 5.3 min on 16 vCPUs (AMD EPYC).", "pydefect, finite-size charge corrections, 68 runs: 2 to 5 s each on 4 vCPUs, summing to 3.0 min.", "Its runs, timed or not, include those on the perfect crystal, and any on an element, but not those behind its hull of competing phases."]}}